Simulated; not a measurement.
{"material": "amorphous SiO₂/largely crystalline HfO₂ with an oxide layer of Ge", "family": "dipole layers between amorphous silica and largely crystalline hafnia", "design": {"dopant": "Ge", "codopant": null, "share": 50}, "added_cations_1e14_per_cm2": {"Ge": 7.26}, "method": "Learned potentials made this structure. NEP89 quenched the two films, and PET-MAD relaxed them, and then, with every mass set to 25 u, melted the middle of the stack at 5000 K, held it at 3200 K for 4.5 ps, cooled it to 1400 K in 9 ps and then to 100 K, and relaxed it. r²SCAN at 500 eV (PAW, Γ point, dipole correction) then relaxed it for up to 12 steps, towards 0.12 eV/Å. Atoms tagged 0 stayed where the potentials put them, and those tagged 2 moved as one body. The undoped stacks' and crystalline oxides' values were calculated beforehand in the DFT code, with the same PAW files. A threshold shift is the vacuum step of a blank, which is the same stack with a layer of HfO₂, less this stack's.", "check_against_measurements": "This method missed its check: for six elements, differences between mean shifts were 0.32 V off, where 0.25 was allowed and predicting no change gives 0.44. That supports a large change's direction, and not its size. The other quantities are unchecked. No measured shift was compared for Ge.", "limits": "There is no silicon channel, gate metal or fixed charge, and the layer was put at the interface by hand. The potentials have no explicit long-range electrostatics. PET-MAD's energies favour large dipoles more than r²SCAN's do, so it probably exaggerates differences between layers. The slab's free faces can set its gap. The melt's height is fixed by an assumed volume for each oxide, which the added thickness mostly repeats.", "note": "This is one small glass. Its step scatters from glass to glass by 0.6 to 1.2 V, depending on the layer, so only the mean of many is a prediction. A state's shares are as the DFT code divides it among the atoms, and another division would give other shares.", "zero_of_the_shifts": "The blank only adds HfO₂ to HfO₂, which should shift nothing, yet its vacuum step lies 0.26 ± 0.05 V from that of the stack with no layer, for an unknown cause. So the zero of these shifts is unsure by about that much, and those from the blank were mostly more negative than the measured ones.", "threshold_shift_of_all_cells_V": {"mean": 0.011, "standard_error": 0.078, "cells": 122, "mean_from_the_stack_with_no_layer": 0.277}, "r2SCAN": {"vacuum_step_hafnia_less_silica_eV": -1.972, "slab_gap_eV": 3.829, "highest_filled_state_shares": {"O": 0.94, "Si": 0.0, "Hf": 0.06, "Ge": 0.0}, "lowest_empty_state_shares": {"O": 0.47, "Si": 0.0, "Hf": 0.4, "Ge": 0.13}, "threshold_shift_V": 0.35, "largest_force_left_eV_per_angstrom": 0.071, "dopants": {"Ge": {"effective_coordination_number": 3.94, "oxygen_bond_angstrom": 1.751, "share_of_its_oxygens_on_Si": 0.23, "share_of_its_oxygens_on_Hf": 0.58}}, "Si_O_Si_bridges": 44, "oxygens_on_one_Si": 8, "O_O_bonds": 0}, "structure_from_the_learned_potentials": {"cell_angstrom": [10.5, 10.5, 29.0], "elements": "O Si O Si O O O Si Si Si Si O O O O O O O Si O O O O O O O O Si Si O O O Si Si Si Si O O O O O Si O Si Si O O Si O O O Si Si Si O O Si O O O O O O O O O O Si Si O O Si O O O O Hf O Hf O Hf O O O O O O O Hf O O O O Hf O Hf Hf Hf Hf Hf O O O O O O O O Hf Hf O O O O O O O O Hf Hf O O Hf O Hf O O Hf O Hf O Hf O O Hf O Hf O Hf Hf O Hf O O O O Ge O O O O O O Ge Ge O O Ge O Ge O Ge O O Ge Ge O O", "tags": "111000110111011110001100110111010010110011110001111000000001000001000001122112111111121221121221221122221211112111222112122222222112112122121122111111111111111111111111", "positions_angstrom": [[9.278, 3.665, 11.196], [2.972, 2.302, 11.926], [7.238, 2.217, 10.108], [8.991, 2.382, 6.255], [5.299, 9.043, 7.154], [9.316, 6.219, 5.169], [5.128, 3.947, 17.869], [10.309, 10.311, 10.339], [4.609, 7.704, 7.737], [1.968, 5.039, 11.198], [7.872, 2.87, 11.447], [1.985, 8.862, 13.398], [9.418, 9.768, 7.517], [1.408, 0.087, 10.103], [7.127, 5.353, 9.679], [3.005, 6.299, 11.254], [4.371, 5.141, 9.423], [3.86, 3.095, 8.043], [1.38, 1.75, 6.614], [6.755, 5.609, 5.162], [2.3, 3.755, 12.127], [4.528, 7.692, 9.375], [10.026, 8.776, 5.168], [5.055, 3.831, 5.903], [6.779, 3.989, 11.93], [9.216, 0.75, 9.535], [8.08, 2.36, 7.609], [4.387, 6.434, 10.402], [9.625, 5.253, 11.142], [8.368, 6.06, 11.833], [10.437, 7.407, 7.367], [8.202, 1.785, 12.57], [5.292, 5.45, 5.835], [2.692, 6.386, 6.186], [2.613, 0.893, 9.326], [8.342, 5.941, 8.795], [5.602, 6.382, 11.489], [9.724, 5.653, 9.572], [0.071, 2.704, 6.528], [8.96, 0.892, 5.551], [1.929, 4.44, 9.673], [2.033, 8.104, 14.839], [0.558, 5.591, 11.759], [8.82, 0.362, 13.035], [9.948, 10.167, 6.018], [8.339, 5.241, 7.354], [8.464, 3.611, 5.336], [7.813, 1.339, 8.874], [9.83, 10.313, 11.888], [9.734, 0.525, 14.389], [3.259, 1.958, 10.371], [4.161, 2.634, 6.52], [5.199, 0.071, 7.669], [8.218, 5.172, 5.735], [0.951, 0.298, 6.016], [2.693, 2.35, 5.849], [10.4, 7.28, 5.736], [2.547, 5.174, 7.279], [3.906, 0.121, 8.648], [10.199, 8.78, 9.794], [8.208, 7.57, 8.636], [5.4, 6.366, 7.202], [3.919, 6.022, 5.152], [6.625, 0.3, 8.377], [1.715, 1.569, 8.178], [4.732, 9.941, 12.833], [4.995, 1.237, 6.543], [9.597, 8.398, 8.367], [3.162, 4.442, 8.607], [3.12, 7.67, 7.08], [1.366, 6.71, 5.334], [6.926, 5.48, 11.298], [4.993, 4.389, 14.633], [1.836, 9.704, 23.844], [1.837, 6.207, 23.848], [10.145, 3.747, 18.071], [3.707, 0.078, 16.575], [1.835, 2.704, 23.844], [7.706, 8.098, 20.09], [0.202, 5.973, 20.185], [6.486, 2.486, 18.652], [0.736, 7.127, 14.914], [3.234, 9.971, 20.126], [8.67, 2.602, 15.811], [8.794, 9.623, 19.903], [4.242, 4.457, 21.834], [5.629, 6.206, 20.186], [9.491, 4.462, 21.833], [2.987, 7.955, 23.42], [0.642, 10.4, 19.775], [9.982, 8.178, 17.229], [9.495, 7.954, 21.835], [5.232, 1.061, 17.796], [2.984, 0.955, 23.417], [6.762, 0.957, 22.031], [4.399, 5.894, 15.828], [0.401, 9.705, 22.315], [5.652, 6.206, 22.319], [4.035, 8.277, 19.579], [0.808, 9.563, 17.812], [9.488, 0.961, 21.832], [1.516, 4.457, 22.03], [9.528, 9.709, 23.783], [9.526, 2.709, 23.784], [7.593, 4.183, 17.862], [9.529, 6.206, 23.79], [2.885, 4.69, 16.413], [7.496, 9.923, 13.302], [6.46, 9.874, 17.523], [9.241, 4.44, 19.73], [6.766, 4.458, 22.028], [5.422, 9.688, 15.612], [0.4, 2.473, 20.232], [4.317, 2.347, 12.811], [4.238, 0.956, 21.834], [7.088, 6.206, 23.847], [4.278, 9.707, 23.792], [3.86, 2.233, 16.005], [4.285, 4.727, 19.72], [8.233, 0.957, 23.416], [10.051, 0.672, 17.436], [4.278, 6.204, 23.788], [8.238, 7.956, 23.418], [1.521, 7.956, 22.028], [2.984, 4.454, 23.418], [7.085, 2.708, 23.845], [6.768, 7.955, 22.03], [5.648, 2.708, 22.318], [7.087, 9.705, 23.845], [9.342, 1.04, 19.629], [7.782, 10.247, 16.078], [5.649, 9.705, 22.319], [8.165, 2.745, 19.984], [2.876, 6.132, 20.007], [0.399, 2.707, 22.315], [4.511, 6.341, 17.992], [8.236, 4.457, 23.418], [1.513, 0.956, 22.028], [2.269, 1.142, 19.844], [0.401, 6.207, 22.318], [5.417, 2.964, 20.223], [6.547, 6.089, 17.966], [4.243, 7.962, 21.837], [4.275, 2.706, 23.787], [6.116, 1.584, 14.563], [2.252, 0.672, 17.872], [4.79, 2.712, 14.448], [6.34, 6.256, 16.09], [5.91, 9.205, 20.118], [3.149, 0.449, 14.762], [2.918, 3.112, 18.938], [3.42, 7.302, 14.927], [4.465, 9.072, 17.798], [3.02, 10.255, 13.218], [9.031, 3.984, 16.773], [1.028, 5.925, 17.52], [7.112, 8.026, 18.138], [5.973, 10.374, 14.064], [8.168, 6.132, 19.502], [1.433, 6.504, 19.091], [2.11, 1.025, 12.433], [9.059, 0.877, 15.971], [9.225, 5.519, 15.962], [1.985, 9.122, 16.169], [3.488, 3.361, 17.275], [10.437, 6.716, 16.398], [7.626, 0.846, 18.45], [1.902, 8.168, 18.878]]}, "structure_after_r2SCAN": {"cell_angstrom": [10.5, 10.5, 29.0], "elements": "O Si O Si O O O Si Si Si Si O O O O O O O Si O O O O O O O O Si Si O O O Si Si Si Si O O O O O Si O Si Si O O Si O O O Si Si Si O O Si O O O O O O O O O O Si Si O O Si O O O O Hf O Hf O Hf O O O O O O O Hf O O O O Hf O Hf Hf Hf Hf Hf O O O O O O O O Hf Hf O O O O O O O O Hf Hf O O Hf O Hf O O Hf O Hf O Hf O O Hf O Hf O Hf Hf O Hf O O O O Ge O O O O O O Ge Ge O O Ge O Ge O Ge O O Ge Ge O O", "tags": "111000110111011110001100110111010010110011110001111000000001000001000001122112111111121221121221221122221211112111222112122222222112112122121122111111111111111111111111", "positions_angstrom": [[9.299, 3.643, 11.174], [3.084, 2.258, 11.983], [7.255, 2.182, 10.138], [8.991, 2.382, 6.255], [5.299, 9.043, 7.154], [9.316, 6.219, 5.169], [5.513, 3.877, 18.113], [10.339, 10.322, 10.327], [4.609, 7.704, 7.737], [1.997, 4.97, 11.223], [7.907, 2.842, 11.467], [2.311, 8.813, 13.606], [9.418, 9.768, 7.517], [1.432, 0.113, 10.114], [7.141, 5.334, 9.682], [3.036, 6.232, 11.279], [4.382, 5.128, 9.414], [3.86, 3.095, 8.043], [1.38, 1.75, 6.614], [6.755, 5.609, 5.162], [2.33, 3.68, 12.15], [4.524, 7.673, 9.379], [10.026, 8.776, 5.168], [5.055, 3.831, 5.903], [6.817, 3.965, 11.945], [9.228, 0.746, 9.531], [8.08, 2.36, 7.609], [4.403, 6.408, 10.406], [9.648, 5.231, 11.135], [8.394, 6.033, 11.833], [10.437, 7.407, 7.367], [8.279, 1.771, 12.599], [5.292, 5.45, 5.835], [2.692, 6.386, 6.186], [2.631, 0.911, 9.332], [8.342, 5.941, 8.795], [5.628, 6.357, 11.481], [9.73, 5.659, 9.572], [0.071, 2.704, 6.528], [8.96, 0.892, 5.551], [1.95, 4.395, 9.689], [2.422, 8.035, 15.027], [0.585, 5.528, 11.768], [8.983, 0.389, 13.079], [9.948, 10.167, 6.018], [8.339, 5.241, 7.354], [8.464, 3.611, 5.336], [7.817, 1.334, 8.877], [9.93, 10.336, 11.891], [9.958, 0.579, 14.386], [3.309, 1.934, 10.409], [4.161, 2.634, 6.52], [5.199, 0.071, 7.669], [8.218, 5.172, 5.735], [0.951, 0.298, 6.016], [2.693, 2.35, 5.849], [10.4, 7.28, 5.736], [2.547, 5.174, 7.279], [3.906, 0.121, 8.648], [10.219, 8.79, 9.784], [8.208, 7.57, 8.636], [5.4, 6.366, 7.202], [3.919, 6.022, 5.152], [6.625, 0.3, 8.377], [1.715, 1.569, 8.178], [4.987, 9.886, 12.933], [4.995, 1.237, 6.543], [9.597, 8.398, 8.367], [3.162, 4.442, 8.607], [3.12, 7.67, 7.08], [1.366, 6.71, 5.334], [6.952, 5.453, 11.302], [5.147, 4.288, 14.813], [2.245, 9.572, 24.077], [2.246, 6.074, 24.081], [10.513, 3.566, 18.285], [4.077, 0.065, 16.71], [2.243, 2.572, 24.077], [8.076, 7.983, 20.308], [0.631, 5.847, 20.432], [6.885, 2.394, 18.856], [1.16, 7.019, 15.141], [3.575, 9.868, 20.35], [9.024, 2.559, 15.968], [9.127, 9.538, 20.213], [4.65, 4.324, 22.068], [6.077, 6.032, 20.42], [9.899, 4.33, 22.066], [3.396, 7.823, 23.653], [0.988, 10.316, 19.899], [10.359, 8.135, 17.366], [9.903, 7.822, 22.068], [5.663, 1.028, 17.881], [3.392, 0.822, 23.65], [7.17, 0.825, 22.264], [4.77, 5.836, 16.032], [0.81, 9.572, 22.548], [6.06, 6.074, 22.552], [4.427, 8.229, 19.745], [1.189, 9.509, 17.953], [9.896, 0.829, 22.065], [1.925, 4.324, 22.263], [9.936, 9.576, 24.016], [9.934, 2.576, 24.017], [7.984, 4.084, 18.078], [9.938, 6.074, 24.023], [3.26, 4.731, 16.795], [7.728, 9.894, 13.424], [6.85, 9.818, 17.644], [9.66, 4.341, 19.94], [7.174, 4.325, 22.262], [5.738, 9.623, 15.74], [0.805, 2.354, 20.469], [4.417, 2.398, 12.886], [4.646, 0.824, 22.067], [7.497, 6.074, 24.08], [4.687, 9.575, 24.025], [4.084, 2.209, 16.237], [4.707, 4.624, 19.976], [8.641, 0.824, 23.649], [10.447, 0.572, 17.465], [4.687, 6.071, 24.021], [8.646, 7.823, 23.652], [1.93, 7.823, 22.261], [3.392, 4.322, 23.651], [7.494, 2.576, 24.078], [7.177, 7.822, 22.263], [6.056, 2.575, 22.551], [7.496, 9.572, 24.078], [9.694, 0.928, 19.877], [8.114, 10.242, 16.189], [6.058, 9.573, 22.552], [8.564, 2.652, 20.211], [3.281, 6.022, 20.178], [0.807, 2.574, 22.548], [4.969, 6.349, 18.193], [8.644, 4.324, 23.651], [1.921, 0.823, 22.261], [2.616, 1.049, 20.038], [0.809, 6.075, 22.552], [5.83, 2.827, 20.447], [6.963, 6.023, 18.136], [4.652, 7.829, 22.07], [4.684, 2.573, 24.02], [6.274, 1.547, 14.627], [2.659, 0.565, 18.079], [4.901, 2.617, 14.558], [6.726, 6.112, 16.257], [6.269, 9.066, 20.376], [3.547, 0.506, 14.853], [3.322, 2.987, 19.193], [3.821, 7.26, 15.113], [4.851, 9.082, 17.994], [3.293, 10.226, 13.348], [9.417, 3.887, 16.986], [1.258, 5.804, 17.793], [7.492, 7.979, 18.347], [6.206, 10.326, 14.17], [8.608, 6.047, 19.686], [1.822, 6.415, 19.299], [2.328, 0.918, 12.521], [9.422, 0.832, 16.04], [9.572, 5.444, 16.201], [2.394, 9.105, 16.309], [3.855, 3.327, 17.536], [10.795, 6.64, 16.597], [8.02, 0.73, 18.662], [2.278, 8.071, 19.018]]}, "run_times": ["melt and quench of 2 cells with the learned potential PET-MAD, 64 runs (168 atoms): 2,081 to 5,471 s each on 4 vCPUs (AMD EPYC, Intel Xeon).", "r²SCAN relaxation, 127 runs (168 atoms): 105 to 749 s each on 16 vCPUs (AMD EPYC, Intel Xeon).", "HSE06 single point, 4 runs (168 atoms): 431 to 1,491 s each on 16 vCPUs (AMD EPYC, Intel Xeon)."]}